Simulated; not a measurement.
{"formula": "SiC", "crystal": "4H-SiC", "space_group": "P6_3mc", "property": "how much a point defect lowers the lattice thermal conductivity", "of": {"defect": "W on Si's site", "site": "2a (0, 0, 0)", "charge": 2, "unpaired_electrons": 0, "guest's_distance_from_that_site_in_r²SCAN_Å": 0.05, "masses_amu": {"W": 183.8, "Si": 28.1}, "1e20_per_cm3_as_percent_of_the_atoms": 0.1}, "series": ["Defects on Si's site in 4H-SiC, at a charge of +2, as scatterers of heat", "W on Si's site in 4H-SiC, at each charge, as a scatterer of heat", "W on Si's site in different crystals, at a charge of +2, as a scatterer of heat"], "method": {"programs": "VASP 6.6.1 for the forces, phono3py 4.13 for three-phonon scattering and the Boltzmann equation, FourPhonon 1.3 for four-phonon scattering, and our own scripts for the sum over the three lowest branches, isotope scattering (by Tamura's formula), relaxations, force constants and T-matrix", "steps": ["The defect's spin and starting structure were taken from a separate search of ours in VASP, among several structures. By that search's energies in r²SCAN, set against HSE06's band edges, this is its stable charge for Fermi levels from 0 to 1.2 eV above the valence-band top, in a gap of 3.14 eV.", "It was relaxed in r²SCAN in supercells of 72 and 256 sites, and from r²SCAN's structure in HSE06 and in PBEsol in 72, each at that method's own lattice constants, in a uniform background charge. Since one k-point can distort a defect in the small supercell, r²SCAN relaxed it there with 3 symmetric ones, and the force that one alone then leaves was taken out of the other two methods' relaxations. Its distances and stretching constants are given for the large supercell in r²SCAN, and for the small one in the other two.", "In each of those, force constants were calculated for the guest and its first neighbours, and for any far-moved or spin-bearing atoms and their neighbours, by moves of ±0.02 Å, with symmetry used for equivalent atoms. In r²SCAN's small supercell that was done for the nearest 18 atoms, out to about the second neighbours, and every method takes the outer ones' part from there. HSE06 and PBEsol take the change from the small supercell to the large one from r²SCAN. Further out, to about 8 Å, the change in the force constants comes from the defect's strain and the pure crystal's third-order constants.", "Each phonon's rate of scattering is the T-matrix's, which holds to all orders for one defect in an endless crystal (after Mingo and others, 2010). It's averaged over the defect's orientations, multiplied by the concentration, and added to the phonon's other rates. A rate that is given for a frequency is a weighted mean over the phonons within about 12% of it, each scaled to it as the fourth power (or within about 20% and as the square, for the pure crystal's). So near a sharp resonance it can be far from the rate at that very frequency. Mass and bonds interfere, so their separate parts don't add up to the whole. A resonance here is a frequency at which one scattering channel's phase shift rises through an odd multiple of π/2, where that channel scatters as strongly as it can. It may be sharp or very broad, and is counted only if the shift goes on by at least 0.1π before it falls back. The shifts are found with the crystal's spectrum smoothed over about 0.2% of its highest frequency, so a resonance that needs a sharper feature of that spectrum, such as a flat band's edge, isn't counted. In 200 tests on coarser grids of frequencies and wavevectors, 96% gave the same result within 3%. In the others the lowest resonance moved by up to 60%, or was found on only one grid.", "The pure crystal was relaxed in each method, at 0 K and with no thermal expansion. HSE06's was relaxed in r²SCAN with the hybrid's change in the forces and stress added, as found in a supercell of 72 atoms.", "Its harmonic force constants come from moving each atom by ±0.02 Å, in r²SCAN in a supercell of 256 atoms. HSE06's and PBEsol's are those, plus the method's own difference from r²SCAN in 72 atoms. Each supercell has one k-point, away from Γ, and a cutoff of 420 eV. The dipoles' long-range part has VASP's Born charges in PBEsol, and the electronic permittivity in r²SCAN from our DFT code. It's multiplied by 1.02 in HSE06 and 0.92 in PBEsol, as fitted to their distant force constants.", "Its third- and fourth-order constants were fitted to the forces in small, randomly shaken supercells, in r²SCAN and in PBEsol. HSE06 has no fit of its own. It takes r²SCAN's, with the third order multiplied by 1.03, the ratio of the two methods' cubic forces in one shaken supercell.", "The conductivity is the lattice's alone, with three-phonon, four-phonon and natural isotope scattering, and is a mean over directions unless one is named. Relaxation times were summed over a mesh of 3,703 wavevectors, except in the three lowest branches, which our own script summed over 6,000 distinct ones that crowd towards Γ. There the three- and four-phonon rates are interpolated, with the three-phonon ones near Γ calculated on meshes two and four times as fine. For longer waves than were calculated, both are taken to fall as the square of the frequency. What the full solution of the Boltzmann equation adds to the relaxation times' result was taken from a mesh of 1,125 wavevectors, and the tunnelling between branches was added."], "known_error": "This method missed our pass mark against measurements at 300 K. For 11 impurities that give few free carriers, r²SCAN's added thermal resistivity is typically off by a factor of 1.6, either way, where the mark was 1.5. The worst three are off by 2.5 to 3, and the conductivity itself typically by 22%. Of 21 pairs of their samples that differ clearly, 15 are in the right order. A twelfth impurity gave no result. It's much worse for dopants that give free carriers. For five in Si, 3C-SiC and GaN, the measured added resistivity is typically four times r²SCAN's, and can be far more, probably because the carriers' own scattering is left out. So these values aren't those of a crystal with that many free carriers. The change in the force constants is cut off beyond the nearest atoms, in every method alike. Against r²SCAN's own forces for a frozen sound wave, on ten dopants, that put the bonds' part of the scattering off by about 10% in the middle of the acoustic band, and by a typical factor of 1.5 (2.7 at worst) at the lowest frequencies tested, either way. Against published calculations of 12 defects, r²SCAN's added resistivity is within 40% for nine. For three shallow dopants it's about two to four times smaller than theirs, which we haven't explained."}, "results": {"r²SCAN": {"mean_conductivity_at_300_K_without_free_carriers_W_per_m_K": {"pure": 412, "1e17 per cm³": 405, "1e18 per cm³": 366, "1e19 per cm³": 265, "1e20 per cm³": 115, "1e21 per cm³": 30.4}, "defects_per_cm3_that_lower_it_by": {"a tenth": 8.4e+17, "half": 2.5e+19}, "with_1e20_defects_per_cm3": {"fall_at_300_K_percent": 72, "added_thermal_resistivity_at_300_K_m_K_per_kW": 6.3, "conductivity_at_300_K_with_part_of_the_scattering_W_per_m_K": {"the change of mass alone": 131, "the change of the bonds alone": 280}, "other_conductivities_W_per_m_K": {"across c, at 300 K": {"pure": 438, "with_defects": 120}, "along c, at 300 K": {"pure": 360, "with_defects": 106}, "at 200 K": {"pure": 898, "with_defects": 156}, "at 400 K": {"pure": 260, "with_defects": 94.4}, "at 600 K": {"pure": 150, "with_defects": 70.8}, "with boundaries that limit free paths to 20 nm, at 300 K": {"pure": 32.1, "with_defects": 24.1}, "with boundaries that limit free paths to 100 nm, at 300 K": {"pure": 93.8, "with_defects": 47.4}, "with boundaries that limit free paths to 1000 nm, at 300 K": {"pure": 233, "with_defects": 69.5}}, "below_which_half_of_the_heat_is_carried_by_relaxation_times_at_300_K": {"frequency_THz": {"pure": 5.1}, "free_path_nm": {"pure": 700}}, "mean_scattering_rates_of_phonons_at_300_K_per_ns": {"2 THz": {"by_the_defects": 3.9, "by_their_mass_alone": 3.5, "by_their_bonds_alone": 0.18, "in_the_pure_crystal": 1.9}, "3 THz": {"by_the_defects": 58, "by_their_mass_alone": 40, "by_their_bonds_alone": 0.9, "in_the_pure_crystal": 6.6}, "4 THz": {"by_the_defects": 620, "by_their_mass_alone": 600, "by_their_bonds_alone": 2.9, "in_the_pure_crystal": 6.6}, "6 THz": {"by_the_defects": 150, "by_their_mass_alone": 140, "by_their_bonds_alone": 16, "in_the_pure_crystal": 22}, "8 THz": {"by_the_defects": 89, "by_their_mass_alone": 62, "by_their_bonds_alone": 55, "in_the_pure_crystal": 30}, "12 THz": {"by_the_defects": 94, "by_their_mass_alone": 67, "by_their_bonds_alone": 45, "in_the_pure_crystal": 100}}}, "lowest_resonance": {"frequency_THz": 3.8}, "the_guest's_neighbours": [{"to": "4 C", "distance_Å": 1.96, "stretching_constant_eV_per_Å2": 19.2}], "Si's_neighbours_in_the_pure_crystal": [{"to": "4 C", "distance_Å": 1.88, "stretching_constant_eV_per_Å2": 10.2}], "principal_stiffnesses_against_moving_that_atom_alone_eV_per_Å2": {"W": [34.7, 40.9, 40.9], "Si in the pure crystal": [25.7, 26.7, 26.7]}}, "HSE06": {"mean_conductivity_at_300_K_without_free_carriers_W_per_m_K": {"pure": 454, "1e17 per cm³": 445, "1e18 per cm³": 397, "1e19 per cm³": 282, "1e20 per cm³": 120, "1e21 per cm³": 31.5}, "defects_per_cm3_that_lower_it_by": {"a tenth": 7.2e+17, "half": 2.2e+19}, "with_1e20_defects_per_cm3": {"fall_at_300_K_percent": 73, "added_thermal_resistivity_at_300_K_m_K_per_kW": 6.1, "conductivity_at_300_K_with_part_of_the_scattering_W_per_m_K": {"the change of mass alone": 137, "the change of the bonds alone": 299}, "other_conductivities_W_per_m_K": {"across c, at 300 K": {"pure": 482, "with_defects": 125}, "along c, at 300 K": {"pure": 396, "with_defects": 110}, "at 200 K": {"pure": 973, "with_defects": 161}, "at 400 K": {"pure": 287, "with_defects": 99.3}, "at 600 K": {"pure": 165, "with_defects": 75.0}, "with boundaries that limit free paths to 20 nm, at 300 K": {"pure": 33.0, "with_defects": 24.8}, "with boundaries that limit free paths to 100 nm, at 300 K": {"pure": 98.2, "with_defects": 49.2}, "with boundaries that limit free paths to 1000 nm, at 300 K": {"pure": 251, "with_defects": 72.4}}, "below_which_half_of_the_heat_is_carried_by_relaxation_times_at_300_K": {"frequency_THz": {"pure": 5.1}, "free_path_nm": {"pure": 820}}, "mean_scattering_rates_of_phonons_at_300_K_per_ns": {"2 THz": {"by_the_defects": 3.9, "by_their_mass_alone": 3.5, "by_their_bonds_alone": 0.19, "in_the_pure_crystal": 1.8}, "3 THz": {"by_the_defects": 61, "by_their_mass_alone": 40, "by_their_bonds_alone": 0.95, "in_the_pure_crystal": 6.0}, "4 THz": {"by_the_defects": 620, "by_their_mass_alone": 590, "by_their_bonds_alone": 3.1, "in_the_pure_crystal": 5.9}, "6 THz": {"by_the_defects": 140, "by_their_mass_alone": 140, "by_their_bonds_alone": 17, "in_the_pure_crystal": 20}, "8 THz": {"by_the_defects": 89, "by_their_mass_alone": 62, "by_their_bonds_alone": 59, "in_the_pure_crystal": 30}, "12 THz": {"by_the_defects": 93, "by_their_mass_alone": 68, "by_their_bonds_alone": 43, "in_the_pure_crystal": 91}}}, "lowest_resonance": {"frequency_THz": 3.8}, "the_guest's_neighbours": [{"to": "3 C", "distance_Å": 1.95, "stretching_constant_eV_per_Å2": 20.1}, {"to": "1 C", "distance_Å": 1.96, "stretching_constant_eV_per_Å2": 19.0}], "Si's_neighbours_in_the_pure_crystal": [{"to": "4 C", "distance_Å": 1.88, "stretching_constant_eV_per_Å2": 10.7}], "principal_stiffnesses_against_moving_that_atom_alone_eV_per_Å2": {"W": [35.5, 42.1, 42.1], "Si in the pure crystal": [26.3, 27.4, 27.4]}}, "PBEsol": {"mean_conductivity_at_300_K_without_free_carriers_W_per_m_K": {"pure": 415, "1e17 per cm³": 406, "1e18 per cm³": 361, "1e19 per cm³": 255, "1e20 per cm³": 111, "1e21 per cm³": 29.3}, "defects_per_cm3_that_lower_it_by": {"a tenth": 6.8e+17, "half": 2.2e+19}, "with_1e20_defects_per_cm3": {"fall_at_300_K_percent": 73, "added_thermal_resistivity_at_300_K_m_K_per_kW": 6.6, "conductivity_at_300_K_with_part_of_the_scattering_W_per_m_K": {"the change of mass alone": 127, "the change of the bonds alone": 263}, "other_conductivities_W_per_m_K": {"across c, at 300 K": {"pure": 440, "with_defects": 115}, "along c, at 300 K": {"pure": 363, "with_defects": 102}, "at 200 K": {"pure": 888, "with_defects": 148}, "at 400 K": {"pure": 262, "with_defects": 90.6}, "at 600 K": {"pure": 151, "with_defects": 68.0}, "with boundaries that limit free paths to 20 nm, at 300 K": {"pure": 31.6, "with_defects": 23.6}, "with boundaries that limit free paths to 100 nm, at 300 K": {"pure": 92.0, "with_defects": 46.2}, "with boundaries that limit free paths to 1000 nm, at 300 K": {"pure": 230, "with_defects": 67.2}}, "below_which_half_of_the_heat_is_carried_by_relaxation_times_at_300_K": {"frequency_THz": {"pure": 4.9}, "free_path_nm": {"pure": 850}}, "mean_scattering_rates_of_phonons_at_300_K_per_ns": {"2 THz": {"by_the_defects": 5.0, "by_their_mass_alone": 4.2, "by_their_bonds_alone": 0.25, "in_the_pure_crystal": 2.2}, "3 THz": {"by_the_defects": 120, "by_their_mass_alone": 56, "by_their_bonds_alone": 1.3, "in_the_pure_crystal": 6.0}, "4 THz": {"by_the_defects": 590, "by_their_mass_alone": 710, "by_their_bonds_alone": 4.3, "in_the_pure_crystal": 5.8}, "6 THz": {"by_the_defects": 120, "by_their_mass_alone": 110, "by_their_bonds_alone": 26, "in_the_pure_crystal": 23}, "8 THz": {"by_the_defects": 90, "by_their_mass_alone": 59, "by_their_bonds_alone": 66, "in_the_pure_crystal": 35}, "12 THz": {"by_the_defects": 96, "by_their_mass_alone": 68, "by_their_bonds_alone": 47, "in_the_pure_crystal": 100}}}, "lowest_resonance": {"frequency_THz": 3.5}, "the_guest's_neighbours": [{"to": "4 C", "distance_Å": 1.96, "stretching_constant_eV_per_Å2": 19.2}], "Si's_neighbours_in_the_pure_crystal": [{"to": "4 C", "distance_Å": 1.89, "stretching_constant_eV_per_Å2": 10.3}], "principal_stiffnesses_against_moving_that_atom_alone_eV_per_Å2": {"W": [33.2, 39.5, 39.6], "Si in the pure crystal": [24.6, 25.6, 25.6]}}}, "agreement": "At 300 K, 1e20 of these defects per cm³ lower the mean conductivity by 72% in r²SCAN, 73% in HSE06 and 73% in PBEsol. So the methods agree closely on the added resistivity, whose largest value is 1.09 times the smallest. Beside that of the Si that it replaces, the guest's mean stiffness is 47% higher in r²SCAN, 48% higher in HSE06 and 48% higher in PBEsol. In every method the change of mass alone scatters more than that of the bonds. The lowest resonance is at 3.8 THz in r²SCAN, 3.8 THz in HSE06 and 3.5 THz in PBEsol.", "structure": {"host": {"cell_in_Å": {"r²SCAN": {"a": 3.076, "c": 10.071}, "HSE06": {"a": 3.069, "c": 10.048}, "PBEsol": {"a": 3.079, "c": 10.08}}, "sites_in_r²SCAN": [["Si", "2a", 0.0, 0.0, 0.0], ["Si", "2b", 0.3333, 0.6667, 0.25], ["C", "2a", 0.0, 0.0, 0.1874], ["C", "2b", 0.3333, 0.6667, 0.4381]], "starting_structure": "a calculated one from the Alexandria database"}, "the_guest's_place_in_r²SCAN_as_fractions_of_the_cell": [0.002, 0.001, 0.995], "nearby_atoms_in_r²SCAN_in_Å_from_the_guest_with_x_along_a_and_y_in_the_plane_of_a_and_b": [["W", 0.0, 0.0, 0.0], ["C", 0.0, 0.0, 1.96], ["C", 1.62, 0.93, -0.6], ["C", -1.62, 0.92, -0.59], ["C", -0.01, -1.87, -0.59], ["C", 0.0, 0.0, -3.08], ["Si", 1.56, 0.9, -2.53], ["Si", -1.57, 0.9, -2.52], ["Si", 0.0, -1.81, -2.52], ["Si", 3.13, -0.02, 0.07], ["Si", 1.55, 2.72, 0.07], ["Si", -1.56, 2.72, 0.07], ["Si", 1.58, -2.71, 0.07], ["Si", -3.14, -0.03, 0.07], ["Si", -1.59, -2.71, 0.07], ["Si", 0.0, 1.83, 2.6], ["Si", 1.58, -0.92, 2.6], ["Si", -1.58, -0.92, 2.6]]}, "notes": {"on all the methods": ["These values are for this defect alone, spread at random, with no clusters or precipitates. The higher concentrations may be far more than the crystal can dissolve.", "A charged defect comes with free carriers or with other defects that balance its charge, and their own scattering is left out, as is any heat that carriers conduct. For a shallow dopant, the free carriers can scatter more than the dopant does.", "The charge's pull on the ions is included only within the supercell. In 16 tests in r²SCAN, carrying it on to 11 Å by Coulomb's law typically raised the added resistivity by about 10% (from −4 to +21%), so it's probably a little low here, unless other charges screen that pull. The rates at the lowest frequencies typically rose by half, and at most nearly threefold, while some others fell. In 56 more tests it moved the lowest resonance by over 10% in about a tenth, and at most by a factor of two.", "Spin–orbit coupling is left out.", "In r²SCAN, the added resistivity at 1e20 per cm³ changes by 4.6% without the finest mesh of wavevectors, by relaxation times, and by 3.8% if the second neighbours' own force constants come from the strain alone.", "In the small supercell, one k-point leaves a force of up to 0.31 eV/Å in r²SCAN on the structure that was relaxed with several. So the defect feels its periodic images strongly there, and the other methods' differences from r²SCAN are less sure.", "The pure crystal's own force constants and scattering rates were calculated once beforehand, in 392 core-hours, which the runs below leave out.", "VASP prints its BRMIX warning once in a charged cell's first, rough run, since that starts from neutral atoms' density. That one is harmless."]}, "run_times": ["r²SCAN relaxation in VASP, 2 runs (72 to 256 atoms): 187 to 1,447 s each on 32 vCPUs (AMD EPYC).", "r²SCAN relaxation in VASP (72 atoms): 70 s on 16 vCPUs (AMD EPYC).", "r²SCAN force constants in VASP (72 atoms): 1,663 s on 16 vCPUs (AMD EPYC).", "the change in the force constants, and the supercell's stability, 4 runs: 1 to 2 s each on 4 vCPUs (AMD EPYC, Intel Xeon).", "r²SCAN force constants in VASP, 3 runs (256 atoms): 2,101 to 3,075 s each on 32 vCPUs (AMD EPYC, Intel Xeon).", "the T-matrix, and the Boltzmann equation in phono3py, 3 runs: 237 to 372 s each on 16 vCPUs (AMD EPYC).", "the scattering's phase shifts, for any resonances, 3 runs: 68 to 82 s each on 16 vCPUs (AMD EPYC).", "HSE06 relaxation in VASP (72 atoms): 395 s on 16 vCPUs (Intel Xeon).", "HSE06 force constants in VASP (72 atoms): 1,300 s on 16 vCPUs (AMD EPYC).", "PBEsol relaxation in VASP (72 atoms): 87 s on 16 vCPUs (AMD EPYC).", "PBEsol force constants in VASP (72 atoms): 321 s on 16 vCPUs (Intel Xeon)."]}